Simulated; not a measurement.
{"formula": "Ru2CrGe", "space_group": "Fm-3m", "property": "relaxed structure and formation energy", "method": {"name": "r²SCAN", "program": "our DFT code", "known_error": "On alloys and other crystals with few anions or none in our tests, it missed measured formation enthalpies by 0.05 eV per atom and volumes by 1.5% on average. Its competing phases and elements may have used any of our builds. Put on one zero, their energies agreed within 0.13 meV per atom in nine of ten, but about one magnetic run in fifty ended in another state."}, "notes": ["A learned potential took the relaxation's first steps, and DFT finished it. No distortion of lower symmetry was looked for, except any that an order of spins or orbitals brings, so the crystal may be unstable against one.", "The hull is built from a list of measured and predicted phases of these elements, in the same method. Most of those were relaxed by a learned potential and then loosely by DFT, which in a few left the potential's cell as it was.", "In our tests the cohesive energies of 22 transition metals missed by 0.4 eV per atom on average, and a compound carries its elements' errors in proportion.", "The formation energy is relative to hcp Ru, antiferromagnetic bcc Cr and diamond Ge.", "Our list of phases has no other structure of this formula, so none was compared.", "The relaxed crystal is itself among the listed phases, one from the Materials Project.", "r²SCAN puts the magnetic metals Cr, Fe and Co too low in energy beside many of their compounds, so one that has been made can seem unstable, most of all where that element is among its competing phases. In our tests, the formation energies of CoSb, Co₂P, Zr₂Co, HfCo₂, FeGe, FeSi and Cr₃Si lay about 0.1 to 0.2 eV per atom above measured ones, but those of Pt's alloys with Cr or Fe (CrPt₃, FePt, FePt₃ and Fe₃Pt) lay about as far below.", "Its gap is called direct or indirect in the zone of the magnetic cell, which is 4 times as large as the crystal's primitive cell and folds its bands.", "r²SCAN can choose the wrong magnetic order, or give one to a crystal that really has none."], "caution": "Some of these results are doubtful; see the notes after them.", "structure": {"cell": {"a": 5.964}, "sites": [["Ru", "8c", 0.25, 0.25, 0.25], ["Cr", "4a", 0, 0, 0], ["Ge", "4b", 0.5, 0.5, 0.5]], "relaxed_in": "r²SCAN", "before_relaxation": {"source": "a calculated one from the Materials Project", "space_group": "Fm-3m", "cell": {"a": 5.971}, "sites": [["Ru", "8c", 0.25, 0.25, 0.25], ["Cr", "4a", 0, 0, 0], ["Ge", "4b", 0.5, 0.5, 0.5]]}}, "values": {"formation_energy_eV_per_atom": -0.301, "energy_above_hull_meV_per_atom": 0, "cohesive_energy_eV_per_atom": 5.29, "band_gap_eV": 0.13, "gap_is_direct": false, "least_direct_gap_eV": 0.14, "density_g_per_cm3": 10.23, "volume_Å3_per_atom": 13.26, "magnetic_order": "antiferromagnetic", "kind_of_order_is_decided_in_this_method": true, "net_moment_μB_per_formula_unit": 0.0, "dimensions_of_bonding": 3, "is_polar": false, "nearest_neighbours_Å": {"Ru–Cr": 2.58, "Ru–Ge": 2.58}, "neighbours": {"Ru": "4 Ge at 2.58 Å, 4 Cr at 2.58 Å and 6 Ru at 2.98 Å", "Cr": "8 Ru at 2.58 Å and 6 Ge at 2.98 Å", "Ge": "8 Ru at 2.58 Å and 6 Cr at 2.98 Å"}, "lowest_mixture_of_other_formulas": [{"formula": "Ru2Ge3", "space_group": "Pbcn", "share_of_atoms": 0.417, "formation_energy_eV_per_atom": -0.326, "structure_is_from": "the Materials Project"}, {"formula": "Ru", "share_of_atoms": 0.333}, {"formula": "Cr", "share_of_atoms": 0.25}], "energy_above_that_mixture_meV_per_atom": -165}, "repeats": [{"of": "relaxation and ground state", "report": ["VASP relaxed Ru₂CrGe again in r²SCAN, from our DFT code's structure but with its own starting spins, with VASP's own PAW files and energies of the elements. Our DFT code's values are in brackets.", "It has space group Fm-3m, with a = 5.965 Å (5.964 Å).", "Formation energy: −0.303 eV per atom (−0.301).", "Volume: 13.27 Å³ per atom (13.26).", "Gap: 0.12 eV (0.13).", "Net moment: 0.00 μB per formula unit (0.00).", "Largest site moment: 2.33 μB (2.33).", "Magnetism: antiferromagnetic, with no net moment. Spins are opposed in 2/3 of the Cr–Cr pairs at 4.22 Å and in 1/3 at 5.97 Å. The moments within atomic spheres, whose radii are about 0.4 of each atom's shortest bond and so grow with it, are Cr ±2.33 μB.", "This is the lowest state found from five collinear starts. On the structure relaxed from parallel spins, rougher runs with fewer k-points give the states these energies in meV per Cr, by the share of Cr–Cr pairs that are opposed: this order (2/3 at 4.22 Å and 1/3 at 5.97 Å), −60; half at 4.22 Å and all at 5.97 Å, −59; 2/3 at 4.22 Å and none at 5.97 Å, −53; parallel, 0. With the full k-points, and relaxed only where that promised a gain, this state lies 60 meV per Cr below parallel spins. Relaxing this order promised next to no gain, so its structure is the one to which the parallel start relaxed. The list leaves out the state without moments, which lies at +1324."], "run_times": {"this_calculation": ["The learned potential PET-OMat, finite-difference Hessian to precondition DFT's relaxation, 4 runs: from 6 s (4 atoms) to 12 s (16 atoms) on 4 vCPUs (AMD EPYC), summing to 33 s."]}}], "notes_on_the_results": {"notes": ["Calculated moments can open a gap as narrow as this crystal's in one that is really a metal, as r²SCAN's do in TaSe₂, though a real gap may also be wider."]}, "run_times": {"relaxation_and_ground_state": ["The learned potential PET-OMat, first guess at the structure, which DFT may not use (4 atoms): 9 s on 4 vCPUs (AMD EPYC).", "Our DFT code, r²SCAN single point, 6 runs: from 5 s (4 atoms, 6×6×6 k-mesh, spin-polarised) to 14 s (8 atoms, 512 k-points, spin-polarised, light settings) on 4 vCPUs (AMD EPYC), summing to 52 s.", "Our DFT code, r²SCAN single point, 4 runs (spin-polarised): from 8 s (16 atoms, 256 k-points, light settings) to 22 s (16 atoms, 1,024 k-points) on 16 vCPUs (AMD EPYC), summing to 48 s.", "Our DFT code, r²SCAN relaxation (4 atoms, 9×9×9 k-mesh, spin-polarised, 5 steps): 9 s on 4 vCPUs (AMD EPYC).", "Our DFT code, r²SCAN relaxation, 3 runs (spin-polarised, 4 steps): from 9 s (4 atoms, 16×16×16 k-mesh) to 39 s (16 atoms, 1,024 k-points) on 16 vCPUs (AMD EPYC), summing to 62 s.", "Our DFT code, r²SCAN single point with band energies, 2 runs (16 atoms, 1,024 k-points, spin-polarised): 30 s (bands at 10 k-points) and 36 s (bands at 71 k-points) on 16 vCPUs (AMD EPYC).", "Together these used 52 vCPU-minutes."]}}